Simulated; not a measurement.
{"formula": "Bi6Ti3TeO18", "space_group": "P1", "property": "point defect", "of": {"defect": "Ho on Bi's site", "site": ["Bi", "1a", 0.2771, 0.4822, 0.6084]}, "method": {"name": "r²SCAN supercell at one k-point, searched from several starting structures in PBEsol, corrected for its size, and set against HSE06's band edges, with the 4f electrons of Ho held in the core, as many as Ho³⁺ has", "program": "VASP 6.6.1, with our DFT code for the band edges and the permittivity, and pydefect 0.10.1 for the correction", "known_error": "This sort of defect wasn't checked systematically, but donors' levels deeper than 0.1 eV were 0.4 eV from measured ones on average, and anion vacancies' 0.6 eV; any level at which the 4f shell of Ho gains or loses an electron is missing, and so is any charge that needs one; formation energies were 0.5 eV off for Schottky and Frenkel pairs, nearly all in halides, and a like calculation of neutral oxygen vacancies was 0.8 eV off."}, "notes": ["The band edges are HSE06's, by our DFT code, 3.7 eV apart. Aligned by the mean electrostatic potential, HSE06's valence-band top lies 0.53 eV below r²SCAN's, and its conduction-band bottom 0.39 eV above r²SCAN's, whose gap is 2.83 eV with the supercell's settings. These values leave out spin–orbit coupling, which narrows the ground state's gap by 0.03 eV. Unless it is said below, a deep level stays put while those edges move, so its depth changes by that edge's shift.", "An electron that might trap itself beside it wasn't sought. This Ho has no valence electron left to give once the defect's charge is 0, so at +2 the further holes are on the host's atoms. Only the nearest neighbours are listed, so longer bonds may be left out."], "caution": "Some of these results are doubtful; see the notes after them.", "structure": {"cell": {"a": 5.355, "b": 5.39, "c": 13.001, "alpha": 90.06, "beta": 101.88, "gamma": 90.17}, "sites": [["Bi", "1a", 0, 0, 0], ["Bi", "1a", 0.069, 0.4882, 0.2043], ["Bi", "1a", 0.2771, 0.4822, 0.6084], ["Bi", "1a", 0.4698, 0.5054, 0.0008], ["Bi", "1a", 0.6044, -0.0001, 0.2019], ["Bi", "1a", 0.7654, 0.0079, 0.6141], ["Ti", "1a", 0.1909, 0.0474, 0.4177], ["Ti", "1a", 0.3586, 0.0377, 0.7761], ["Ti", "1a", 0.8703, 0.5439, 0.7802], ["Te", "1a", 0.6909, 0.5577, 0.4242], ["O", "1a", 0.0495, 0.0741, 0.2794], ["O", "1a", 0.0679, 0.281, 0.7287], ["O", "1a", 0.1135, 0.7778, 0.7322], ["O", "1a", 0.2752, 0.2644, 0.098], ["O", "1a", 0.287, 0.7645, 0.0971], ["O", "1a", 0.3372, 0.0809, 0.5824], ["O", "1a", 0.3895, 0.3635, 0.4119], ["O", "1a", 0.3886, 0.0427, 0.9122], ["O", "1a", 0.4837, 0.8557, 0.4077], ["O", "1a", 0.5686, 0.3401, 0.7514], ["O", "1a", 0.6441, 0.84, 0.7543], ["O", "1a", 0.6802, 0.5479, 0.2782], ["O", "1a", 0.6973, 0.5858, 0.5755], ["O", "1a", 0.7744, 0.2676, 0.0978], ["O", "1a", 0.7858, 0.7655, 0.0991], ["O", "1a", 0.9228, 0.287, 0.4628], ["O", "1a", 0.9734, 0.5407, 0.9157], ["O", "1a", 0.9861, 0.7785, 0.452]], "relaxed_in": "r²SCAN", "starting_structure": "a guess, made by putting other elements into another crystal's structure, and relaxing or resizing it with learned potentials"}, "values": {"stable_charges": null, "transition_levels": null, "formation_energy_with_fermi_level_at_valence_band_top_eV": null, "formation_energy_with_fermi_level_in_mid_gap_eV": null}, "ground_state": {"method": "r²SCAN", "program": "our DFT code", "energy_above_hull_meV_per_atom": 0, "magnetic_order": "none"}, "notes_on_the_results": {"notes": ["Charges from +4 to −2 were calculated, in a supercell of 112 atoms whose images lie 10.8 Å apart. There, at one mean-value k-point, away from Γ, VASP relaxed 26 defect structures with PBEsol, and then, with r²SCAN, the best at each charge that the defect held. A relaxation stops, often at its first step in the second functional, once it is predicted to gain under 4 meV more in the first or 8 meV in the second, and that gain is counted. One that runs out of steps may have up to 50 meV left. The size correction (after Kumagai and Oba) uses a static permittivity of 50 to 73 by axis. Of three sites it is on the one that is lowest at a charge of 0, by 0.44 and 0.64 eV in PBEsol. Its other charges were started only there, and on another site its levels may differ. Of the six sites that Bi has, only three were calculated.", "The defect's levels aren't settled, since at a charge of −2 a run didn't finish or didn't settle.", "The study goes on without counting those runs of the defect, so none of the numbers below is settled. As the Fermi level rises through the gap, the defect's charge goes from +2 to 0, then −2. (+2/0) lies 0.54 eV above the valence-band top and 3.20 eV below the conduction-band bottom. It takes more than one electron at once, but there the charge +1 lies 0.02 eV higher with its hole self-trapped (and its self-interaction taken out), so near that a negative U isn't shown. (0/−2) lies 2.86 eV above the valence-band top and 0.88 eV below the conduction-band bottom. It takes more than one electron at once (negative U), and there the charge −1 lies 0.42 eV higher.", "At a charge of 0, it has 8 O at 2.27 to 2.70 Å, where Bi had 7 O at 2.22 to 2.82 Å. At a charge of +2, it has 8 O at 2.24 to 2.63 Å, where Bi had 7 O at 2.22 to 2.82 Å, and lies 0.4 Å off the site, and one O atom has moved 1.1 Å off its site, and two O have formed a bond of 1.49 Å. At a charge of −2, it has 8 O at 2.31 to 2.66 Å, where Bi had 7 O at 2.22 to 2.82 Å.", "Formation energy, not settled: 0.23 eV with the Fermi level in mid-gap (−0.86 eV at the valence-band top and −1.54 eV at the conduction-band bottom), under the conditions of growth that favour the defect most, with chemical potentials, counted from the elements at 0 K, of −8.60 eV for Ho and −1.66 eV for Bi, in equilibrium with solid Bi₄Ti₃O₁₂ from the Materials Project and solid Ho₂TeO₆ from the Materials Project. Where the energy is below zero, the defect would form until it had moved the Fermi level.", "At a charge of −2 the defect can capture a hole from the valence-band top, which frees 2.44 eV. Its luminescence isn't settled, since its levels aren't, so these numbers are only for information. The atoms then move, by 3.8 amu^½ Å in mass-weighted distance, and give 0.99 eV to phonons, so the emission peaks at 1.45 eV. Of that relaxation, 0.22 eV is the correction for the cell's size, mostly for the ions' polarisation beyond it. The motion and its forces are only those within the cell. By the forces that set off that motion, the phonons' mean energy is 61 meV, and so the Huang–Rhys factor is 16. That makes the band 0.58 eV wide at half its height in the cold, and 0.64 eV at 300 K. The two states' parabolas cross 0.53 eV up, which is the classical barrier to capture without light. Any error in HSE06's gap passes into these energies. This capture is at the level (−1/−2), 2.44 eV above the valence-band top and 1.30 eV below the conduction-band bottom. That isn't among the levels above, since the state at a charge of −1 misses being stable by 0.42 eV where it comes nearest. In that state, with one unpaired electron and 56% of the atoms' spin on one Te, three O and one Ti, it has 8 O at 2.28 to 2.65 Å, where Bi had 7 O at 2.22 to 2.82 Å.", "At a charge of −2 at least one starting structure didn't settle, or rearranged the whole cell, and is left out. The 4f electrons of Ho are held in the core, so any band edge, level or trapping that they would bring is left out.", "These further numbers aren't settled. A state at a charge of +4 isn't counted, since this method can't put a further, loosely held hole on the same footing as the trapped first one. If it is counted, then by r²SCAN's own states, at +4, +3, +2, +1, 0, −1 and −2, without the trapped one, (+4/+2) lies 0.05 eV above the valence-band top. A carrier in a wide orbital is counted from its band edge there, and moves with it from r²SCAN to HSE06. The energy of so spread a hole depends on the cell. At its one k-point, the perfect crystal's highest filled level lies 0.02 eV below the valence-band top.", "The remaining notes are on the crystal's structure and ground state.", "Without spin–orbit coupling, a wide gap in r²SCAN of an oxide of Bi is typically within about 10% of the measured edge of absorption."]}, "run_times": {"this_property": ["Our DFT code, r²SCAN single point (28 atoms, 30 k-points): 14 s on 16 vCPUs (AMD EPYC).", "Our DFT code, HSE06 single point with band energies (28 atoms, 30 k-points, bands at 5 k-points): 8.2 min on 16 vCPUs (AMD EPYC).", "Our DFT code, r²SCAN single point with band energies (28 atoms, 60 k-points, bands at 4 k-points): 24 s on 16 vCPUs (AMD EPYC).", "Our DFT code, r²SCAN DFPT Γ-point phonons, permittivity and Born charges with their ground state (28 atoms, 40 k-points, further k-points of its own for the field's response): 3.9 min on 16 vCPUs (AMD EPYC).", "Our DFT code, r²SCAN DFPT Γ-point phonons with their ground state (28 atoms, 168 k-points): 23 min on 16 vCPUs (AMD EPYC).", "pydefect, finite-size charge corrections, 33 runs: 2 to 4 s each on 4 vCPUs, summing to 93 s.", "Its runs, timed or not, include those on the perfect crystal, and any on an element, but not those behind its hull of competing phases."]}}